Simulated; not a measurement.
{"formula": "DyTiSi", "space_group": "P4/nmm", "property": "electric field gradients and quadrupole couplings", "method": {"name": "r²SCAN", "program": "our DFT code", "known_error": "In our tests on 74 crystals, none a known magnet or with a U, 83 quadrupole couplings lay typically 10% from the measured ones, but small ones can be far off, and in four salts with nearly degenerate d orbitals Fe's Mössbauer splittings were mostly 1.6 to 3 times too large."}, "notes": ["The gradients are for atoms at rest. Vzz is the tensor's principal value of largest size. A coupling is the size of eQVzz/h, for the isotope's tabulated quadrupole moment Q (Stone, IAEA, INDC(NDS)-0833, 2021).", "In our tests on five metals of lanthanides with 4f in the core, each relaxed in both codes, our DFT code's and VASP's gradients at atoms other than the lanthanide and Pt differed by up to a quarter, and small ones and their asymmetries by more.", "Any hyperfine field from the 4f moments of Dy is left out.", "The remaining notes are on the crystal's structure and ground state.", "Dy is calculated as trivalent, with its 4f electrons held in the core, so their moment and levels are left out. Its PAW file is pslibrary's, regenerated with an added f projector that was set by agreement with VASP.", "r²SCAN can give a metal moments that are too large, or that the real one lacks, and can choose the wrong order."], "caution": "Some of these results are doubtful; see the notes after them.", "structure": {"origin_choice": 2, "cell": {"a": 4.01, "c": 7.658}, "sites": [["Dy", "2c", 0.25, 0.25, 0.3486], ["Ti", "2a", 0.75, 0.25, 0], ["Si", "2c", 0.25, 0.25, 0.7635]], "relaxed_in": "r²SCAN", "starting_structure": "a calculated one from the Materials Project"}, "values": {"sites": {"Dy": {"Vzz_1e21_V_per_m2": null}, "Ti": {"Vzz_1e21_V_per_m2": -0.96, "asymmetry": 0.16, "Vzz_axis": "along c", "isotope": "49Ti", "quadrupole_coupling_size_MHz": 5.73, "highest_NQR_line_MHz": 1.23}, "Si": {"Vzz_1e21_V_per_m2": 0.58, "asymmetry": 0.0}}}, "ground_state": {"method": "r²SCAN", "program": "our DFT code", "energy_above_hull_meV_per_atom": 0, "magnetic_order_without_4f_moments": "ferrimagnetic", "kind_of_order_is_decided_in_this_method": false}, "notes_on_the_results": {"notes": ["In 10²¹ V/m², Vzz comes out as −6.34 (asymmetry 0.00) at Dy. That isn't given as a value, since the 4f electrons are frozen as a round shell, which leaves out their own gradient.", "At Si, a coarser mesh of k-points may change the gradient by up to a quarter, or by 0.04 × 10²¹ V/m² where it is small.", "The gradients are those of the magnetic state, whose order, uneven filling of the orbitals or slight distortion can give a site a gradient or an asymmetry that the structure's symmetry forbids. Where it makes a site's atoms differ, the largest is given. Vzz runs from −6.34 to −5.69 at Dy and from +0.42 to +0.58 at Si. An NQR line leaves out the hyperfine field of that order, which would split it.", "The remaining notes are on the crystal's structure and ground state.", "The magnetic order is undecided, since the lowest states are too close to rank with confidence."]}, "run_times": {"this_property": ["Our DFT code, r²SCAN single point with electric field gradients, 2 runs (24 atoms, spin-polarised): 77 s (196 k-points) and 2.3 min (484 k-points) on 16 vCPUs (AMD EPYC)."]}}